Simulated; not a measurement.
{"formula": "CsHoZnTe3", "space_group": "Cmcm", "property": "the band gap in the modified Becke–Johnson potential, a semilocal stand-in for a hybrid", "method": {"name": "the mBJ potential, starting from the crystal as relaxed in r²SCAN+rVV10", "program": "VASP 6.6.1", "run_in": "mBJ", "in_general": "Tran and Blaha's potential (2009) is made for gaps. It is self-consistent on the ground state's structure and magnetic order, without spin–orbit coupling. In our tests against measured gaps, it erred by 0.2 eV without bias for 29 common s–p semiconductors, where r²SCAN was 0.55 too low. mBJ averaged 0.7 too low for wide-gap insulators, 0.4 for empty d shells and 1.3 for copper(I). Open d shells can be far off. VASP gives the potential and its levels, and our own scripts find the band edges.", "caveats": ["The authors of mBJ fitted its two parameters to the measured band gaps of 23 solids, and this crystal may have been among them.", "Our PAW files hold the 4f electrons of Ho in the core, as those of a trivalent ion, so its 4f moments and levels are left out unless a method treats that shell by name."]}, "structure": {"cell": {"a": 4.364, "b": 16.744, "c": 11.568}, "sites": [["Cs", "4c", 0, 0.2554, 0.25], ["Ho", "4a", 0, 0, 0], ["Zn", "4c", 0, 0.5402, 0.25], ["Te", "4c", 0, 0.9419, 0.25], ["Te", "8f", 0, 0.3775, 0.5562]], "relaxed_in": "r²SCAN+rVV10", "starting_structure": "a measured one from the Crystallography Open Database"}, "values": {"band_gap_in_mBJ_in_eV": 2.08, "excess_of_the_least_direct_gap_over_the_band_gap_in_mBJ_in_eV": 0.03}, "notes_on_the_results": {"notes": ["Band gap in mBJ, by VASP, on the structure that r²SCAN+rVV10 gave: 2.08 eV, indirect, from Γ to the zone-boundary point k = (0, 1, 0). The least direct gap is 2.11 eV, at Γ. Here k is in the reciprocal axes of the conventional cell.", "The potential's strength c, which follows from the cell's mean of |∇ρ|/ρ, is 1.23. Becke and Johnson's own potential has c = 1.", "Band gap in r²SCAN+rVV10 itself, by our DFT code in the ground state: 1.70 eV, direct, at Γ."]}, "run_times": {"this_calculation": ["VASP, mBJ ground state and band-edge search (12 atoms, 24 k-points): 3.0 min on 16 vCPUs (AMD EPYC)."]}}